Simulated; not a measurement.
{"formula": "CaY2Zn4Si4", "space_group": "Immm", "property": "relaxed structure and formation energy", "method": {"name": "r²SCAN", "program": "dft", "known_error": "On alloys and other crystals with few anions or none in our tests, it missed measured formation enthalpies by 0.05 eV per atom and volumes by 1.5% on average. Its competing phases and elements may have used any of our builds. Put on one zero, their energies agreed within 0.13 meV per atom in nine of ten, but about one magnetic run in fifty ended in another state."}, "notes": ["A learned potential took the relaxation's first steps, and DFT finished it. No distortion of lower symmetry was looked for, except any that an order of spins or orbitals brings, so the crystal may be unstable against one.", "The hull is built from a list of measured and predicted phases of these elements, in the same method. Most of those were relaxed by a learned potential and then loosely by DFT, which in a few left the potential's cell as it was.", "In our tests the cohesive energies of 22 transition metals missed by 0.4 eV per atom on average, and a compound carries its elements' errors in proportion.", "The states at the Fermi level are averaged over about 0.1 eV.", "A label such as Zn1 counts that element's sites, in the structure's order.", "Our list of phases has no other structure of this formula, so none was compared."], "values": {"formation_energy_eV_per_atom": -0.524, "energy_above_hull_meV_per_atom": 37, "cohesive_energy_eV_per_atom": 3.7, "band_gap_eV": 0.0, "states_at_fermi_level_per_eV_per_atom": 0.32, "unenhanced_sommerfeld_coefficient_mJ_per_K2_per_mol_of_atoms": 0.75, "density_g_per_cm3": 4.79, "volume_Å3_per_atom": 18.64, "magnetic_order": "none", "dimensions_of_bonding": 3, "is_polar": false, "nearest_neighbours_Å": {"Zn–Si": 2.34, "Ca–Zn": 3.08, "Y–Si": 3.1}, "neighbours": {"Ca": "4 Zn at 3.08 Å and 8 Si at 3.13 Å", "Y": "6 Si (2 at 3.10 and 4 at 3.11 Å) and 8 Zn (4 at 3.14, 2 at 3.29 and 2 at 3.32 Å)", "Zn1": "4 Si (2 at 2.51 and 2 at 2.52 Å), 4 Zn at 2.90 Å and 4 Y (2 at 3.29 and 2 at 3.32 Å)", "Zn2": "3 Si at 2.34 Å, 2 Ca at 3.08 Å and 4 Y at 3.14 Å", "Si1": "2 Zn at 2.34 Å, 1 Si at 2.36 Å, 2 Y at 3.10 Å and 4 Ca at 3.13 Å", "Si2": "5 Zn (1 at 2.34, 2 at 2.51 and 2 at 2.52 Å) and 4 Y at 3.11 Å"}, "lowest_mixture_of_other_formulas": [{"formula": "Ca2Zn5Si3", "space_group": "P4mm", "share_of_atoms": 0.455, "formation_energy_eV_per_atom": -0.361, "structure_is_by_analogy": true}, {"formula": "Y3Zn2Si4", "space_group": "C2/m", "share_of_atoms": 0.409, "formation_energy_eV_per_atom": -0.728, "structure_is_from": "Alexandria"}, {"formula": "YZnSi", "space_group": "P6_3/mmc", "share_of_atoms": 0.136, "formation_energy_eV_per_atom": -0.727, "structure_is_by_analogy": true}], "energy_above_that_mixture_meV_per_atom": 37}, "structure": {"cell": {"a": 4.088, "b": 4.108, "c": 24.426}, "sites": [["Ca", "2a", 0, 0, 0], ["Y", "4j", 0.5, 0, 0.3561], ["Zn", "4i", 0, 0, 0.2506], ["Zn", "4j", 0.5, 0, 0.0943], ["Si", "4i", 0, 0, 0.4517], ["Si", "4j", 0.5, 0, 0.19]], "relaxed_in": "r²SCAN", "before_relaxation": {"source": "a calculated one from the Open Quantum Materials Database", "space_group": "Immm", "cell": {"a": 4.068, "b": 4.137, "c": 24.639}, "sites": [["Ca", "2a", 0, 0, 0], ["Y", "4j", 0.5, 0, 0.356], ["Zn", "4i", 0, 0, 0.2509], ["Zn", "4j", 0.5, 0, 0.0939], ["Si", "4i", 0, 0, 0.452], ["Si", "4j", 0.5, 0, 0.1894]]}}, "notes_on_the_results": {"notes": ["The formation energy is relative to fcc Ca, hcp Y (ferromagnetic in r²SCAN, unlike the real metal; the moments lower that metal by about 40 meV per Y atom), hcp Zn and diamond Si.", "No lower state came from starting with parallel or opposed spins."]}, "run_times": {"relaxation_and_ground_state": ["The learned potential PET-MAD, first guess at the structure, which DFT may not use (11 atoms): 9 s on 4 vCPUs (AMD EPYC).", "r²SCAN single point, 7 runs (11 atoms): from 11 s (144 k-points, light settings) to 31 s (144 k-points, spin-polarised, light settings) on 4 vCPUs (AMD EPYC), summing to 2.0 min.", "r²SCAN single point, 6 runs: from 8 s to 20 s (both of those: 22 atoms, 72 k-points, spin-polarised, light settings) on 16 vCPUs (AMD EPYC), summing to 77 s.", "r²SCAN relaxation (11 atoms, 200 k-points, 5 steps): 8 s on 16 vCPUs (AMD EPYC).", "r²SCAN single point with band energies (11 atoms, 240 k-points, bands at 186 k-points): 10 s on 16 vCPUs (AMD EPYC).", "Together these used 34 vCPU-minutes."]}}